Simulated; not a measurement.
{"formula": "SrIn2O4", "space_group": "Pnma", "property": "relaxed structure and ground state", "method": {"name": "optB88-vdW", "program": "VASP 6.6.1", "in_general": "The crystal is relaxed with density functional theory in VASP, a plane-wave PAW code, using optB88-vdW, a nonlocal van der Waals functional, with spin. DFT starts from a learned potential's guess (PET-MAD or PET-OMat) where that lies near the starting structure, and from the starting structure too where the guess goes far. A few collinear magnetic orders are tried wherever a moment survives, and the relaxation keeps the starting symmetry unless such an order lowers it. All this is at 0 K, for perfectly ordered crystals, without zero-point energy, spin–orbit coupling or a Hubbard U. VASP gives the energies, forces and stresses, and our own optimiser moves the atoms and the cell, with the stress corrected for the finite cutoff."}, "structure": {"cell": {"a": 9.903, "b": 3.306, "c": 11.599}, "sites": [["Sr", "4c", 0.2442, 0.25, 0.1526], ["In", "4c", 0.0702, 0.25, 0.3889], ["In", "4c", 0.0811, 0.25, 0.8937], ["O", "4c", 0.0816, 0.25, 0.5747], ["O", "4c", 0.2931, 0.25, 0.8314], ["O", "4c", 0.3782, 0.25, 0.5217], ["O", "4c", 0.4771, 0.25, 0.2825]], "relaxed_in": "optB88-vdW", "starting_structure": "a measured one from the Crystallography Open Database", "before_relaxation": {"space_group": "Pnma", "cell": {"a": 9.809, "b": 3.265, "c": 11.449}, "sites": [["Sr", "4c", 0.2447, 0.25, 0.1528], ["In", "4c", 0.0708, 0.25, 0.3889], ["In", "4c", 0.0804, 0.25, 0.8936], ["O", "4c", 0.083, 0.25, 0.571], ["O", "4c", 0.296, 0.25, 0.827], ["O", "4c", 0.379, 0.25, 0.519], ["O", "4c", 0.477, 0.25, 0.278]]}}, "values": {"volume_Å3_per_atom": 13.56, "density_g_per_cm3": 6.67, "formation_energy_eV_per_atom": -2.21, "band_gap_eV": 1.9, "least_direct_gap_eV": 1.94, "magnetic_order": "none"}, "measured": ["Measured at an unlisted temperature: a = 9.809 Å, b = 3.265 Å and c = 11.449 Å (Zeitschrift für anorganische und allgemeine Chemie, 1973; COD 2002261). The relaxed volume is 3.6% larger. In the measured cell, the relaxed fractional coordinates put every atom within 0.06 Å of its measured place."], "notes_on_the_results": {"notes": ["Relaxed SrIn₂O₄: space group Pnma, 28 atoms in the primitive cell, 13.56 Å³ per atom, 6.67 g/cm³", "Neighbours: Sr has 8 O at 2.55 to 2.76 Å. In1 and In2 have 6 O at 2.16 to 2.27 Å [InO₆ octahedron, angles 81 to 105°]. O1, O2 and O3 have 3 In at 2.16 to 2.27 Å and 2 Sr at 2.55 to 2.68 Å. O4 has 3 In (2 at 2.17 and 1 at 2.19 Å) and 2 Sr at 2.75 and 2.76 Å. The shortest Sr–In distance is 3.24 Å, Sr–Sr 3.31 Å and In–In 3.31 Å.", "Formation energy: −2.210 eV per atom, from fcc Sr (space group Fm-3m), tetragonal In (space group I4/mmm) and O₂ molecules.", "Magnetism: no moments survive from a start with parallel spins.", "Band gap (optB88-vdW): 1.90 eV, indirect, from a point near k = (0.44, 0.15, 0.44) to Γ. The least direct gap is 1.94 eV, at Γ. Here k is in the reciprocal axes of the conventional cell."]}, "run_times": {"this_calculation": ["VASP, optB88-vdW single point, 2 runs (28 atoms): 4.3 min (12 k-points, spin-polarised, light settings) and 4.7 min (81 k-points) on 32 vCPUs.", "The learned potential PET-OMat, finite-difference Hessian to precondition DFT's relaxation (28 atoms): 13 s on 4 vCPUs (AMD EPYC).", "VASP, optB88-vdW relaxation (28 atoms, 12 k-points, 5 steps): 9.7 min on 32 vCPUs (Intel Xeon).", "VASP, optB88-vdW single point with band energies (28 atoms, 24 k-points, bands at 99 k-points): 26 min on 32 vCPUs (Intel Xeon).", "Together these used 24 vCPU-hours."]}}